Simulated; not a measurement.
{"film": "amorphous WO₃", "guest": "Tl", "method": "Plane-wave PAW DFT in our DFT code, at Γ, in fixed periodic cells with one added atom of the guest. Many starts were proposed by a learned potential, and r²SCAN found every structure here, with a cutoff of 330 eV, coarse grids and a held total spin. Energies are single points at those structures, with a free spin and the program's search for lower electronic states, in r²SCAN, r²SCAN+rVV10 and PBEsol at 570 eV, and in HSE06 and DD-PBE0 at 510 eV. (The cutoffs are smooth, and the program's warnings quote their upper ends, 10% higher.) Another method may prefer another site, spin or path than r²SCAN's. DD-PBE0 is PBE0 with 1/ε∞ of exact exchange, here 0.29. A full shell with a wide gap was tested for a magnetic state only in r²SCAN. There is no spin–orbit coupling, and no thermal or zero-point term. A cell's highest filled and lowest empty Kohn–Sham levels are given where they lie at the guest, shifted for its images, which can put them outside the gap.", "cells": "The film is modelled by 6 periodic cells, with no surface, which were chosen from 7 for a low energy and a wide gap. First the learned potential PET-MAD-S 1.6 quenched them from the melt at a median rate of about 70 K/ps, with springs to keep hot anions from pairing. r²SCAN, in an earlier build of our DFT code, then aged each by keeping whichever of over 100 local disturbances lowered it, and r²SCAN+rVV10 relaxed it to zero stress. The cells that are wide enough to use are open ones, with large voids and many terminal O. This record uses 2 of them.", "check_against_measurements": "We found no measured energy of solution or charge level to check these against. Ten ions' bonds in silica, two silicate glasses and As₂Se₃ were a mean of 3.7% from those in X-ray absorption, and mostly too long, which missed our mark of 3%. The measured ions have compensating charges nearby, which these lack, and six are in a glass of another composition.", "known_errors": "Cells scatter by a median 0.14 eV, and in 10 trials another seed's first search moved the stablest energy by a mean of 0.15 eV (each about 6% of a typical one), and at worst by 0.65 eV. In cells four times as large, 9 energies at charge +1 moved by a mean of 0.02 eV (about 1%), 16 at +2 by 0.10 eV (2%), and 10 at higher charges by 0.25 eV (5%), and at worst by 0.53 eV. About a tenth of charged sites have a potential that is centred away from the guest, and can be further off. VASP's r²SCAN, at the same structures, differed from 21 energies of solution by a mean of 0.04 eV (1.5%). A search twice as hard found a site over 0.1 eV lower for 16 of 81 charges, and ended that much higher for 3. Real films have rarer and deeper sites, and other defects, than a few small cells do, and their density may differ.", "film_alone": {"atoms_in_a_cell": {"O": 81, "W": 27}, "density_g_per_cm3": 5.0, "gap_at_Γ_eV": {"r²SCAN": 2.71, "r²SCAN+rVV10": 2.71, "PBEsol": 2.35, "HSE06": 3.7, "DD-PBE0": 4.81}}, "definitions": "An energy of solution is that of moving one atom from its own crystal (hcp Tl, relaxed in each semilocal method on a dense mesh), or from the vacuum, to the lowest site found in a cell. Any electrons go to or from the middle of that method's gap. A real contact sets another Fermi level, and each eV higher adds the charge × 1 eV, so a negative energy needn't mean that the metal dissolves. A charge is the whole cell's, and needn't be the guest's oxidation state. Its images are corrected by Kumagai and Oba's scheme. Charges from 0 to +3 were tried. A learned potential relaxed over 100 starts in a cell, in its voids and its bonds, and at each charge r²SCAN relaxed the lowest few and some others. In cell 1 r²SCAN also started from low sites found there for In, Na and Ni. In cell 2 r²SCAN also started from low sites found there for Ru, Na and Au. The guest replaces no atom, so a slow reaction with the film could end lower. A charge has values only if r²SCAN leaves no loose electron, hole or spin in the film in at least half of the cells, though the film's own bonds may take up or give a pair of electrons. A level under 0 or over the gap lies in a band. Two of the film's atoms count as bonded up to 0.33 Å over their covalent radii's sum, unless both are Si, Ge, B or P and they share two or more N, O or C neighbours. A bond is listed as broken or made only if their distance also changes by over 0.5 Å, and a metal's contacts with metals, Si or Ge aren't listed.", "stablest_charge_at_mid-gap": {"r²SCAN": "+1", "r²SCAN+rVV10": "+1", "PBEsol": "+1", "HSE06": "+3", "DD-PBE0": "+3"}, "its_mean_energy_of_solution_eV": {"from_its_crystal": {"r²SCAN": -2.84, "r²SCAN+rVV10": -2.8, "PBEsol": -2.42}, "from_the_free_atom": {"r²SCAN": -4.92, "r²SCAN+rVV10": -5.15, "PBEsol": -4.81, "HSE06": -5.37, "DD-PBE0": -5.56}}, "references'_moments_μB": {"the_free_atom": 1.0}, "mean_charge_levels_over_the_valence_edge_eV": {"r²SCAN": {"+3/+1": 1.1}, "r²SCAN+rVV10": {"+3/+1": 0.95}, "PBEsol": {"+3/+1": 0.89}, "HSE06": {"+3/+1": 2.01}, "DD-PBE0": {"+3/+1": 2.62}}, "methods_agree_on": {"the_stablest_charge": false, "the_sign_from_its_crystal": true, "the_sign_from_the_free_atom": true}, "by_charge": {"+1": {"mean_from_its_crystal_eV": {"r²SCAN": -2.84, "r²SCAN+rVV10": -2.8, "PBEsol": -2.42}, "mean_from_the_free_atom_eV": {"r²SCAN": -4.92, "r²SCAN+rVV10": -5.15, "PBEsol": -4.81, "HSE06": -5.05, "DD-PBE0": -5.13}, "r²SCAN_lowest_sites": {"cell 1": {"from_its_crystal_eV": -2.86, "charge_correction_in_that_eV": 0.13, "film's_bonds_changed": "none", "neighbours_Å": "O 2.58", "guest's_Bader_charge_e": 0.91, "cell's_moment_μB": 0, "atoms_within_3.6_Å_of_the_guest_xyz": "O -1.18 1.26 1.92; O -2.40 1.11 -0.88; O -0.69 -2.73 -0.63"}, "cell 2": {"charge_correction_in_that_eV": 0.16, "film's_bonds_changed": "none", "neighbours_Å": "O 2.68", "guest's_Bader_charge_e": 0.92, "cell's_moment_μB": 0, "atoms_within_3.6_Å_of_the_guest_xyz": "O 1.43 -1.74 1.45; O 1.78 2.00 0.97; O -1.12 -2.57 0.84; O 2.20 0.36 -2.06"}}}, "+2": {"mean_from_its_crystal_eV": {"r²SCAN": -2.0, "r²SCAN+rVV10": -1.71, "PBEsol": -1.49}, "mean_from_the_free_atom_eV": {"r²SCAN": -4.09, "r²SCAN+rVV10": -4.06, "PBEsol": -3.87, "HSE06": -4.7, "DD-PBE0": -4.8}, "r²SCAN_lowest_sites": {"cell 1": {"from_its_crystal_eV": -2.19, "charge_correction_in_that_eV": 0.33, "film's_bonds_changed": {"broken": {"W–O": 13}, "made": {"W–O": 10}}, "neighbours_Å": "O 2.21, O 2.31, O 2.37, O 2.39", "guest's_Bader_charge_e": 1.33, "cell's_moment_μB": 1.0, "guest's_Hirshfeld_moment_μB": 0.48, "highest_filled_level": {"over_the_film's_valence_edge_eV": 0.89, "share_on_the_guest": 0.43}, "lowest_empty_level": {"over_the_film's_valence_edge_eV": 1.7, "share_on_the_guest": 0.42}}, "cell 2": {"charge_correction_in_that_eV": 0.34, "film's_bonds_changed": {"broken": {"W–O": 1}}, "neighbours_Å": "none (the nearest is O at 2.73)", "guest's_Bader_charge_e": 0.92, "cell's_moment_μB": 1.0}}}}, "charges_with_no_value": {"0": "In r²SCAN an electron lies in the film, away from the guest, in most or all of the cells."}, "doubts": ["Some of these results are doubtful; see the notes after them."], "notes_on_the_results": {"doubts": ["At charge +2 in cell 2, in PBEsol, a hole lies in the film, or in a new bond between its anions.", "At charge +2 in cell 2, in r²SCAN, r²SCAN+rVV10, HSE06 and DD-PBE0, much of the spin lies in the film, away from the guest.", "At charge +3, the cells' sites rank quite differently in HSE06 than in r²SCAN, so the mean there is probably too high, and its levels unsure."]}, "run_times": ["the guest's starting places, by geometry alone, 2 runs: 7 to 8 s each on 4 vCPUs (AMD EPYC 9755).", "relaxations with a learned potential, and not DFT, 16 runs (109 atoms): 3 to 22 s each on one shared H100.", "relaxations at each charge, in r²SCAN at the searches' cutoff, in our DFT code, 2 runs (109 atoms): 106 to 142 s each on one H100.", "relaxations at each charge, in r²SCAN at the searches' cutoff, in our DFT code, 6 runs (109 atoms): 555 to 1,128 s each on 4 vCPUs (AMD EPYC 9755).", "relaxations of the film with the guest taken out, in r²SCAN at the searches' cutoff, in our DFT code, 5 runs (108 atoms): 304 to 668 s each on 4 vCPUs (AMD EPYC 9755).", "single points in r²SCAN, with the search for lower states, in our DFT code, 5 runs (108 atoms): 140 to 361 s each on 8 vCPUs (AMD EPYC 9755).", "single points in r²SCAN, then r²SCAN+rVV10, then PBEsol, with the search for lower states, in our DFT code, 8 runs (108 to 109 atoms): 149 to 464 s each on 8 vCPUs (AMD EPYC, AMD EPYC 9755).", "single points in HSE06, then DD-PBE0, with the search for lower states, in our DFT code, 2 runs (108 atoms): 16 to 29 s each on one H200.", "single points in HSE06, then DD-PBE0, with the search for lower states, in our DFT code, 4 runs (109 atoms): 19 to 41 s each on one H100.", "single points in HSE06, then DD-PBE0, with the search for lower states, in our DFT code, 2 runs (109 atoms): 418 to 751 s each on 16 vCPUs (AMD EPYC, AMD EPYC 9755).", "the free atom in r²SCAN, in our DFT code (1 atoms): 1,729 s on 8 vCPUs (Intel Xeon).", "the free atom in r²SCAN+rVV10, in our DFT code (1 atoms): 663 s on 8 vCPUs (AMD EPYC).", "the free atom in PBEsol, in our DFT code (1 atoms): 1,357 s on 8 vCPUs (Intel Xeon).", "the free atom in HSE06, in our DFT code (1 atoms): 475 s on 8 vCPUs (Intel Xeon).", "the free atom in DD-PBE0, in our DFT code (1 atoms): 430 s on 8 vCPUs (AMD EPYC 9755).", "the guest's own crystal, relaxed in r²SCAN, in our DFT code (2 atoms): 27 s on 8 vCPUs (AMD EPYC).", "the guest's own crystal, relaxed in r²SCAN+rVV10, in our DFT code (2 atoms): 35 s on 8 vCPUs (Intel Xeon).", "the guest's own crystal, relaxed in PBEsol, in our DFT code (2 atoms): 21 s on 8 vCPUs (Intel Xeon)."]}